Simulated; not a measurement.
{"step": "Co(CO)* → Co* + CO*", "face": "CoSi(100)", "about": "Part of a network of reactions for the thermal atomic layer deposition of CoSi on itself. The slab was cut from the crystal at rev-vdW-DF2's lattice (a = 4.419 Å), and is 7.5 Å thick, with its lowest 50% of atoms held and Co and Si outermost. In rev-vdW-DF2 it had the lowest surface energy, by only 1 to 3%, of 29 endings of 6 low-index faces that aren't polar, each in its smallest cell, at chemical potentials midway between those of the film's equilibria with its two neighbouring solids. In rev-vdW-DF2's tests of this slab with Cl, CO and an adatom, a finer k-mesh than the energies' moved an energy of adsorption by up to 0.008 eV (0.5%), a wider cell (where the site was the same) by 0.005 eV (0.3%), and more held layers by 0.01 eV (0.7%), where the percentages are of those energies' mean size. The clean slab has no moment in rev-vdW-DF2, but r²SCAN+rVV10 has a magnetic state that is 20 meV an atom lower, which isn't used.", "method": "Plane-wave PAW DFT in our DFT code. rev-vdW-DF2 made the structures and vibrations, from starts that learned potentials proposed, and r²SCAN+rVV10, optB88-vdW and RPBE are single points on those structures. optB88-vdW is close kin to rev-vdW-DF2, so their agreement shows little, and RPBE has no dispersion, so it binds large fragments too weakly. A star marks what is adsorbed. Each fragment is alone in its cell on a clean face, where a film that grows is crowded and rough. Energies are electronic, with no zero-point energy unless they say so. The slab is Co48Si48, with its lowest 48 atoms held, in a cell of 1.17 nm² by 25 Å, with a dipole correction. Its k-mesh is 2×2 shifted for structures and 3×3 for energies, which are extrapolated from a Gaussian smearing of 0.2 eV. Each energy had a search for lower electronic states. rev-vdW-DF2's also tested for a magnet, and the other methods have spin only where it found one. Wavenumbers are with the slab held still, so by the reduced mass the stretch of a bond to one of its atoms is too low, by up to about half where that atom is much the lighter. Reactants and products are each at their lowest found, and apart, from runs that aren't among those timed here. Atoms count as bonded within 1.22 times the sum of their covalent radii plus 0.1 Å, and hollows of different stacking aren't told apart.", "search": "The learned potential PET-MAD began 36 scans and 80 guesses with the bonds half made, and refined the lowest, which it also tried at 24 other places. Another learned potential climbed from 32 copies of the lowest tops. A second search began from a low pose of Co(CO)* that DFT had relaxed, and DFT also tried pulling that apart. DFT tried 2 of the lowest paths, and a lower one may exist. Moves between sites and conformers are taken to be faster than the step. One calculator jumped between all these structures, which is the likely cause of any warning on its trajectory's energy.", "known_errors": ["Against 15 barriers of small molecules on Ru, Rh, Ir and NiAl, derived from measurements (three are those of functionals that match molecular beams, one of them RPBE), the mean absolute error was 0.41 eV (46% of the mean size) in rev-vdW-DF2, 0.50 (55%) in r²SCAN+rVV10, 0.35 (39%) in optB88-vdW and 0.16 (18%) in RPBE. On average rev-vdW-DF2 put the 7 from the gas 0.56 eV (77%) too low, the 5 splittings on the surface 0.29 eV (31%) too low and the 3 recombinations 0.28 eV (22%) too high. In rev-vdW-DF2, 29 differences between them of over 0.2 eV (0.87 on average) were 58% off, and 86% had the right sign. So rev-vdW-DF2 missed our pass mark (0.2 eV and 25%, with differences under 50% off and 85% right in sign). RPBE met it. Trends between faces are barely tested. No measured case had a halogen, a precursor or a large ligand, or was on Mo or a silicide.", "In all 26 whole reactions that were checked against tabulated enthalpies (of metal halides, carbonyls and RuO₄), all four methods put the way from the gaseous precursor to the film too far uphill, by a mean 1.6 to 1.9 eV a molecule (47% to 57% of the mean size). Their spread doesn't show this error, and how it's shared among the steps is unknown.", "A random 162 steps were searched again on PET-MAD alone, about three times as hard and from another seed. In rev-vdW-DF2 its top was over 0.1 eV lower (about 14% of a typical barrier) in 24, and that much higher in 11. Only 10 of the lower ones were converged saddles that lead to the products, and those were at most 0.5 eV lower.", "As a test of the program alone, VASP made r²SCAN+rVV10 single points on the same structures for 1099 steps of smaller fragments without spin. Its barriers differed from our DFT code's by a mean 0.004 eV (0.6% of their mean size), and by at most 0.03."], "outcome": "On the lowest proposed path DFT found no saddle, and its start relaxed straight to the products. The top is no stationary point: DFT relaxed it with its reacting coordinates held where PET-MAD's path was highest, and with springs on any other bond within the adsorbate that was about to part.", "top_above_the_reactants_eV": {"r²SCAN+rVV10": 0.37, "optB88-vdW": 0.39, "RPBE": 0.46}, "reaction_energy_eV": {"rev-vdW-DF2": 0.09, "r²SCAN+rVV10": 0.12, "optB88-vdW": 0.06, "RPBE": -0.01, "range": "0.13 eV, of values near zero (0.06 eV without RPBE)", "signs": "too near zero to tell"}, "rates": {"about": "By transition-state theory, at kT/h over the highest in free energy of the top and the two sides, with no tunnelling, diffusion or count of equivalent paths. Where two fragments meet, a constant is per site, and is to be multiplied by both coverages. The adsorbate's atoms vibrate harmonically on a rigid slab, with imaginary modes and those under 50 cm⁻¹ raised to that, which understates the entropy of what is loosely bound.", "°C": [200, 300, 400], "forward": {"rev-vdW-DF2_zero_point_change_to_the_top_eV": 0.0, "rev-vdW-DF2_prefactor_over_the_top_at_300_°C_per_s": "1.3e+12", "log10_rate_constant_per_s": {"rev-vdW-DF2": [7.7, 8.4, 9.0], "r²SCAN+rVV10": [8.2, 8.9, 9.3], "optB88-vdW": [7.9, 8.6, 9.1], "RPBE": [7.2, 8.1, 8.7], "range": [1.0, 0.8, 0.6], "range_without_RPBE": [0.5, 0.5, 0.3]}}, "backward": {"rev-vdW-DF2_zero_point_change_to_the_top_eV": -0.01, "rev-vdW-DF2_prefactor_over_the_top_at_300_°C_per_s": "9.3e+11", "log10_rate_constant_per_s": {"rev-vdW-DF2": [8.7, 9.2, 9.6], "r²SCAN+rVV10": [9.5, 10.0, 10.3], "optB88-vdW": [8.6, 9.2, 9.6], "RPBE": [7.2, 8.0, 8.6], "range": [2.3, 2.0, 1.7], "range_without_RPBE": [0.9, 0.8, 0.7]}}}, "in_rev-vdW-DF2": {"apart": {"Co(CO)*": "Co to 3 Co and 2 Si; C to 1 Co", "Co*": "Co to 3 Co and 2 Si", "CO*": "C to 1 Co"}, "along_the_path": {"top": {"eV_against_the_top_on_the_structures_mesh": 0.0, "parting_Co1–O3_Å": 2.44, "bonded": "Co to 3 Co and 2 Si; C to 1 Co"}, "after": {"eV_against_the_top_on_the_structures_mesh": -0.33, "parting_Co1–O3_Å": 4.42, "bonded": "Co to 3 Co and 2 Si; C to 1 Co"}}, "at_the_top": {"bonds_to_the_slab_Å": {"Co1–Si(s)": [2.18, 2.18], "Co1–Co(s)": [2.5, 2.61, 2.75], "C2–Co(s)": [1.75]}, "own_bonds_Å": {"C2–O3": 1.18}, "bader_charge_e": -0.55, "bader_charges_e": {"Co1": -0.15, "C2": 0.76, "O3": -1.17}, "work_function_eV": {"clean": 4.79, "with_it": 4.83}, "d_band_centre_of_the_bonded_atoms_when_clean_eV": -1.12, "moment_of_the_cell_μB": 1.99, "largest_move_of_a_slab_atom_Å": 0.23, "wavenumbers_cm-1": "50i 93 114 187 222 387 434 468 1793", "structure_Å": "Co1 0.00 0.00 1.09; C2 -2.87 0.58 1.57; O3 -2.02 0.46 2.38; Co(s) -1.44 0.10 -0.94; Si(s) 0.75 -0.86 -0.77; Si(s) 0.18 1.93 0.09; Co(s) 2.27 0.72 0.02; Co(s) -0.82 -2.36 -0.05; Co(s) -3.79 0.70 0.09"}}, "doubts": ["Some of these results are doubtful; see the notes after them."], "notes_on_the_results": {"doubts": ["Co(CO)* has a moment, but r²SCAN+rVV10 would make the whole slab a magnet. So that method ran without spin, and its energy includes rev-vdW-DF2's change with spin, of -0.05 eV.", "Co* has a moment, but r²SCAN+rVV10 would make the whole slab a magnet. So that method ran without spin, and its energy includes rev-vdW-DF2's change with spin, of -0.08 eV.", "The top has a moment, but r²SCAN+rVV10 would make the whole slab a magnet. So that method ran without spin, and its energy includes rev-vdW-DF2's change with spin, of -0.08 eV."]}, "run_times": ["a search for a fragment's poses with the learned potential PET-MAD (99 atoms): 871 s on 16 vCPUs (AMD EPYC).", "a search for a step's saddles with the learned potential PET-MAD, 2 runs (99 atoms): 1,550 to 2,342 s each on 16 vCPUs (AMD EPYC, Intel Xeon).", "rev-vdW-DF2 search for a saddle and its ends in our DFT code, with the learned potential PET-MAD choosing the steps, 4 runs (99 atoms): 1,034 to 3,921 s each on 16 vCPUs (AMD EPYC, Intel Xeon).", "rev-vdW-DF2 relaxation of a slab in our DFT code (96 atoms): 26 s on 16 vCPUs (AMD EPYC).", "rev-vdW-DF2 single point on a slab in our DFT code, with a search for lower electronic states, 4 runs (96 to 99 atoms): 18 to 633 s each on 16 vCPUs (AMD EPYC).", "r²SCAN+rVV10 single point on a slab in our DFT code, with a search for lower electronic states, 2 runs (96 to 99 atoms): 173 to 199 s each on 16 vCPUs (AMD EPYC).", "optB88-vdW single point on a slab in our DFT code, with a search for lower electronic states, 2 runs (96 to 99 atoms): 42 to 1,454 s each on 16 vCPUs (AMD EPYC).", "RPBE single point on a slab in our DFT code, with a search for lower electronic states, 2 runs (96 to 99 atoms): 36 to 1,941 s each on 16 vCPUs (AMD EPYC).", "searches for saddles and their ends with a learned potential, and not DFT (99 atoms): 35 s on one shared H100.", "rev-vdW-DF2 force constants of an adsorbate by finite differences in our DFT code (99 atoms): 901 s on 16 vCPUs (AMD EPYC)."]}